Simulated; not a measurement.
{"formula": "C14H14Sn", "space_group": "P-1", "property": "refractive index and optical absorption", "method": {"name": "r²SCAN+rVV10 by independent particles, moved to HSE06's gap, without excitons, local fields, phonons or spin–orbit coupling", "program": "dft", "known_error": "In our tests on three crystals of molecules or rare-gas atoms the refractive index was 6 to 9% too high, partly because their relaxed cells are denser than the measured ones."}, "notes": ["Local fields, which are strong in a molecule or a molecular ion, would lower the index most along its bonds, and can halve the birefringence.", "The onsets rest on HSE06's gap, which is too narrow in such crystals, and leave out excitons, which lower a real edge and so take back much of that error, or reverse it. In our two tests, that gap lay 0.3 and 0.4 eV above the measured edge of absorption.", "Coordinates of k are in the reciprocal axes of the conventional cell.", "The remaining notes are on the crystal's structure and ground state.", "In a crystal of molecules, the gap in r²SCAN+rVV10 was typically 35 to 45% narrower than by G₀W₀ in our tests."], "values": {"refractive_index_at_long_wavelengths": 1.91, "electronic_permittivity": 3.64, "refractive_index_at_589_nm": 1.99, "refractive_index_at_589_nm_by_polarisation": {"at 23° from b": 1.65, "at 22° from c": 2.12, "at 28° from a": 2.15}, "birefringence_at_long_wavelengths": 0.417, "birefringence_at_589_nm": 0.495, "abbe_number": 14, "onset_of_direct_absorption_at_1_per_μm_eV": 3.6, "onset_above_band_gap_eV": 0.13, "onset_of_direct_absorption_at_10_per_μm_eV": 3.65, "direct_absorption_at_589_nm_per_μm": 0, "efficiency_of_an_ideal_solar_cell_0.5_μm_thick_by_direct_absorption_percent": 0.9}, "structure": {"cell": {"a": 7.296, "b": 7.887, "c": 10.47, "alpha": 107.7, "beta": 109.09, "gamma": 90.03}, "sites": [["Sn", "2i", 0.1612, 0.1985, 0.0463], ["C", "2i", 0.0084, 0.315, 0.6344], ["C", "2i", 0.0444, 0.8834, 0.7512], ["C", "2i", 0.0654, 0.8249, 0.6151], ["C", "2i", 0.0796, 0.2833, 0.5102], ["C", "2i", 0.1098, 0.707, 0.0518], ["C", "2i", 0.1329, 0.1814, 0.2411], ["C", "2i", 0.2015, 0.0025, 0.8643], ["C", "2i", 0.1994, 0.7898, 0.4311], ["C", "2i", 0.2314, 0.8721, 0.5878], ["C", "2i", 0.2524, 0.3378, 0.5015], ["C", "2i", 0.2743, 0.2877, 0.366], ["C", "2i", 0.3657, 0.0451, 0.8357], ["C", "2i", 0.3847, 0.9807, 0.6994], ["C", "2i", 0.4139, 0.3906, 0.1216], ["H", "2i", -0.0048, 0.5418, 0.3158], ["H", "2i", 0.1059, 0.2659, 0.7165], ["H", "2i", 0.0889, 0.6266, 0.115], ["H", "2i", 0.166, 0.6274, 0.9705], ["H", "2i", 0.2153, 0.8228, 0.1218], ["H", "2i", 0.2091, 0.8933, 0.3831], ["H", "2i", 0.3108, 0.7015, 0.4138], ["H", "2i", 0.3693, 0.4202, 0.595], ["H", "2i", 0.3974, 0.5137, 0.1979], ["H", "2i", 0.4098, 0.3371, 0.3609], ["H", "2i", 0.4281, 0.4223, 0.0309], ["H", "2i", 0.4857, 0.1365, 0.9207], ["H", "2i", 0.455, 0.6656, 0.8291], ["H", "2i", 0.516, 0.0217, 0.6844]], "relaxed_in": "r²SCAN+rVV10", "starting_structure": "a measured one from the Crystallography Open Database"}, "ground_state": {"method": "r²SCAN+rVV10", "program": "dft", "energy_above_hull_meV_per_atom": 177, "magnetic_order": "none"}, "notes_on_the_results": {"notes": ["Every transition is moved up by 0.66 eV, which makes the least direct gap 3.59 eV, as in HSE06. The band gap in HSE06 is 3.47 eV, and without phonons nothing is absorbed between the two.", "The transition across r²SCAN+rVV10's least direct gap, at the zone-boundary point k = (0, 0.5, −0.5), is forbidden or nearly so: its Kane energy 2|p|²/m is under 0.01 eV. The first transition at that point whose mean Kane energy is 1 eV or more lies 0.43 eV higher. But absorption is strong just above that gap, so the transition across the least direct gap doesn't describe the edge.", "Some polarisation reaches 1 per μm at 3.59 eV, and at 4.85 eV all of them do, a spread of 1.25 eV. The first polarisation lies at 16° from c and the last at 31° from b, 68° apart.", "Up to 11 eV, the mean ε₂, smoothed by 0.1 eV, has peaks of 2.5 at 3.8 eV, 6.3 at 5.0 eV and 4.6 at 6.8 eV.", "The remaining notes are on the crystal's structure and ground state.", "Its volume ends 6% smaller than in the measured structure from which it began. The calculation leaves out thermal and zero-point expansion."]}, "run_times": {"this_property": ["HSE06 single point with band energies (58 atoms, 24 k-points, bands at 4 k-points): 54 s on 32 vCPUs (Intel Xeon).", "r²SCAN+rVV10 single point with independent-particle optics (58 atoms, 36 k-points, 219 bands, k·p interpolation between the k-points): 67 s on 16 vCPUs (Intel Xeon).", "r²SCAN+rVV10 single point with independent-particle optics (58 atoms, 36 k-points, 1 k-point for the optics, 80 empty bands): 41 s on 16 vCPUs (Intel Xeon).", "Together these used 58 vCPU-minutes."]}}